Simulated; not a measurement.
{"formula": "Ni9GaSi2", "space_group": "P4/mmm", "property": "plasma frequency and Fermi velocity", "method": {"name": "r²SCAN", "program": "The DFT code and BoltzTraP2 26.3.1", "known_error": "In our tests on 28 metals, its plasma frequencies missed the measured ones by 13% in the median and were mostly too high, most of all in the magnets Fe and FeSn, at 1.7 and 2.6 times the measured."}, "notes": ["BoltzTraP2 interpolated the bands from 385 irreducible k-points. The sums over the Fermi surface are at 300 K, without spin–orbit coupling. The plasma frequency is Drude's, unscreened. All electrons are taken to have one mean free path λ, which isn't calculated. Correlations that make electrons heavier are left out.", "These are the figures of the magnetic order that is given, and can change much with that order."], "caution": "The crystal's structure or ground state is in some doubt; see the notes after the results.", "values": {"plasma_frequency_eV": 2.18, "rms_fermi_velocity_1e5_m_per_s": 1.74, "resistivity_times_mean_free_path_1e-16_ohm_m2": 21.7, "lowest_plasma_frequency_eV": 2.06, "highest_plasma_frequency_eV": 2.25, "resistivity_times_mean_free_path_along_best_axis_1e-16_ohm_m2": 20.5, "resistivity_times_mean_free_path_along_worst_axis_1e-16_ohm_m2": 24.6, "spin_polarisation_of_current_percent": 4}, "structure": {"cell": {"a": 3.49, "c": 10.467}, "sites": [["Ni", "1a", 0, 0, 0], ["Ni", "2e", 0, 0.5, 0.5], ["Ni", "2g", 0, 0, 0.3367], ["Ni", "4i", 0, 0.5, 0.1731], ["Ga", "1c", 0.5, 0.5, 0], ["Si", "2h", 0.5, 0.5, 0.3336]], "relaxed_in": "r²SCAN", "starting_structure": "a calculated one from the Alexandria database"}, "ground_state": {"method": "r²SCAN", "program": "dft", "energy_above_hull_meV_per_atom": 0, "magnetic_order": "ferromagnetic"}, "notes_on_the_results": {"notes": ["The plasma frequency is 2.25 eV in the ab plane and 2.06 along c, with a root mean square of 2.18.", "The resistivity times λ is 20.5 × 10⁻¹⁶ Ω m² in the ab plane and 24.6 along c, with a harmonic mean of 21.7.", "The mean plasma frequency is 1.57 eV for the majority spin and 1.52 eV for the minority spin, which add in squares. In these sums the two spins have 0.07 and 0.57 states per eV and atom, with root-mean-square velocities of 3.83 and 1.28 × 10⁵ m/s. With one relaxation time, the current's spin polarisation is 4%, in favour of the majority spin.", "The remaining notes are on the crystal's structure and ground state.", "DFT often gives a metal weak moments that the real one lacks, so this one's may not be real."]}, "run_times": {"this_property": ["r²SCAN single point with band energies, 5 runs (12 atoms, 726 k-points, spin-polarised): from 19 s (bands at 72 k-points) to 38 s (bands at 320 k-points) on 16 vCPUs (AMD EPYC), summing to 2.4 min.", "BoltzTraP2, band interpolation and Boltzmann transport, 3 runs (12 atoms): from 6 s (21 bands, 72 irreducible k-points) to 8 s (24 bands, 385 irreducible k-points) on 4 vCPUs (AMD EPYC), summing to 20 s.", "Together these used 39 vCPU-minutes."]}}